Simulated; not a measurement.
{"material": "amorphous SiO₂/largely crystalline HfO₂ with an oxide layer of 50% Ce and 50% Gd", "family": "dipole layers between amorphous silica and largely crystalline hafnia", "design": {"dopant": "Ce", "codopant": "Gd", "share": 50}, "added_cations_1e14_per_cm2": {"Ce": 3.63, "Gd": 3.63}, "method": "Learned potentials made this structure. NEP89 quenched the two films, and PET-MAD relaxed them, and then, with every mass set to 25 u, melted the middle of the stack at 5000 K, held it at 3200 K for 4.5 ps, cooled it to 1400 K in 9 ps and then to 100 K, and relaxed it. r²SCAN in VASP at 420 eV (PAW, Γ point, dipole correction) then relaxed it for up to 12 steps, towards 0.12 eV/Å. Atoms tagged 0 stayed where the potentials put them, and those tagged 2 moved as one body. A threshold shift is the vacuum step of a blank, which is the same stack with a layer of HfO₂, less this stack's. The learned potential is poor for open 4f shells, so it melted Y in place of Gd, and only the DFT relaxation tells the two apart. There Gd is trivalent, with its 4f electrons held in the core, so their levels are left out of the gap. Our DFT code has no PAW file of Eu, Gd or Yb with 4f in the core, so VASP calculated these cells. The undoped ones are our DFT code's.", "check_against_measurements": "This method missed its check: for six elements, differences between mean shifts were 0.32 V off, where 0.25 was allowed and predicting no change gives 0.44. That supports a large change's direction, and not its size. The other quantities are unchecked. No measured shift was compared for Ce. Measured with Gd alone, in other stacks: about −0.35 V from a cap of unknown dose, though +0.11 V without the gate's silicon overlayer (Caraveo-Frescas et al., Applied Physics Letters, 2012).", "limits": "There is no silicon channel, gate metal or fixed charge, and the layer was put at the interface by hand. The potentials have no explicit long-range electrostatics. PET-MAD's energies favour large dipoles more than r²SCAN's do, so it probably exaggerates differences between layers. The slab's free faces can set its gap. The melt's height is fixed by an assumed volume for each oxide, which the added thickness mostly repeats.", "note": "This is one small glass. Its step scatters from glass to glass by 0.6 to 1.2 V, depending on the layer, so only the mean of many is a prediction. A state's shares are of its weight inside VASP's PAW spheres, and another division would give other shares.", "zero_of_the_shifts": "The blank only adds HfO₂ to HfO₂, which should shift nothing, yet its vacuum step lies 0.26 ± 0.05 V from that of the stack with no layer, for an unknown cause. So the zero of these shifts is unsure by about that much, and those from the blank were mostly more negative than the measured ones.", "threshold_shift_of_all_cells_V": {"mean": -0.372, "standard_error": 0.061, "cells": 125, "mean_from_the_stack_with_no_layer": -0.116}, "r2SCAN": {"vacuum_step_hafnia_less_silica_eV": -1.364, "slab_gap_eV": 1.792, "highest_filled_state_shares": {"O": 0.95, "Si": 0.0, "Hf": 0.05, "Gd": 0.0, "Ce": 0.0}, "lowest_empty_state_shares": {"O": 0.01, "Si": 0.0, "Hf": 0.0, "Gd": 0.0, "Ce": 0.99}, "threshold_shift_V": -0.639, "largest_force_left_eV_per_angstrom": 0.101, "dopants": {"Ce": {"effective_coordination_number": 4.84, "oxygen_bond_angstrom": 2.221, "share_of_its_oxygens_on_Si": 0.37, "share_of_its_oxygens_on_Hf": 0.58}, "Gd": {"effective_coordination_number": 5.76, "oxygen_bond_angstrom": 2.302, "share_of_its_oxygens_on_Si": 0.33, "share_of_its_oxygens_on_Hf": 0.67}}, "Si_O_Si_bridges": 41, "oxygens_on_one_Si": 14, "O_O_bonds": 0}, "structure_from_the_learned_potentials": {"cell_angstrom": [10.5, 10.5, 30.0], "elements": "O O Si O Si Si Si O O O O Si O O O O O O O Si O Si O Si O Si Si O O Si O Si O O O O O Si O O Si O Si Si O O Si O O O O Si Si O O O Si O Si O O O O O O O O Si O Si Si O Hf O O Hf O Hf O O Hf O Hf O O O O O Hf Hf O O Hf O O O O Hf O O Hf O O O O O O O Hf Hf O O O O Hf O Hf O Hf Hf O O Hf Hf Hf O O Hf O O Hf O Hf O O O O Hf O Hf O O O O O Gd Ce O O O Ce Ce O Ce O O Gd O O O Gd O Gd O O O", "tags": "0111000110110110100101010110110110111100010001011111101100011000100111012211111112222121122112112121121111221221212222211222112122222111221121211111111111111111111111", "positions_angstrom": [[1.367, 3.552, 9.21], [0.083, 4.542, 11.304], [7.108, 4.521, 9.708], [10.451, 9.298, 19.107], [2.68, 0.043, 7.415], [1.785, 3.06, 7.713], [7.221, 2.867, 6.098], [5.937, 7.264, 15.842], [8.86, 9.096, 11.074], [1.906, 1.447, 7.646], [6.281, 8.729, 11.468], [6.373, 5.679, 15.728], [5.672, 4.278, 8.802], [8.911, 10.457, 13.753], [4.46, 3.842, 12.312], [3.459, 10.0, 8.761], [2.898, 5.327, 13.737], [0.466, 3.497, 6.788], [2.461, 7.602, 8.74], [3.196, 9.632, 16.515], [6.526, 1.433, 5.697], [3.633, 5.275, 12.315], [8.234, 2.994, 7.451], [7.39, 9.708, 10.784], [9.153, 5.465, 6.721], [5.007, 2.725, 13.348], [8.492, 1.862, 10.867], [6.089, 9.77, 6.931], [7.317, 0.775, 11.256], [4.832, 8.158, 11.972], [8.081, 5.749, 9.039], [10.2, 9.969, 10.713], [4.273, 2.883, 14.776], [5.876, 3.805, 6.311], [0.245, 8.731, 14.528], [0.511, 10.054, 12.128], [6.776, 4.947, 11.292], [1.534, 3.939, 10.78], [10.291, 7.312, 8.034], [7.688, 7.738, 7.509], [4.943, 3.433, 7.622], [9.158, 2.484, 12.218], [8.811, 6.591, 7.842], [9.366, 3.856, 6.568], [3.839, 0.305, 6.267], [4.652, 6.562, 12.17], [5.399, 0.698, 6.663], [1.856, 2.685, 11.713], [8.629, 4.818, 13.142], [9.676, 10.296, 16.558], [3.485, 0.019, 15.147], [9.868, 3.902, 12.608], [7.05, 4.578, 12.877], [5.242, 8.067, 8.721], [7.887, 3.092, 9.992], [0.323, 3.738, 13.899], [3.756, 8.474, 9.292], [8.5, 3.417, 5.179], [6.584, 8.789, 8.098], [4.379, 1.226, 12.941], [2.646, 5.138, 11.023], [1.533, 9.385, 7.118], [3.312, 3.668, 7.412], [7.314, 9.8, 9.147], [4.415, 8.969, 13.305], [0.505, 9.265, 9.511], [5.182, 1.82, 7.854], [10.498, 10.078, 13.694], [6.319, 5.383, 14.09], [4.617, 10.428, 13.969], [1.046, 8.33, 8.297], [9.682, 0.949, 10.204], [8.474, 9.707, 23.287], [4.976, 0.643, 24.814], [9.411, 2.522, 16.175], [1.506, 0.184, 19.548], [1.436, 9.435, 21.215], [4.992, 5.572, 19.576], [8.536, 4.105, 21.218], [4.984, 9.492, 21.135], [10.145, 2.922, 20.493], [10.221, 5.575, 23.005], [1.469, 4.456, 23.291], [3.224, 0.319, 23.002], [3.222, 5.567, 22.996], [6.602, 9.636, 19.179], [10.224, 0.324, 22.994], [6.291, 7.075, 18.8], [1.549, 5.436, 19.157], [6.724, 7.043, 24.387], [1.472, 0.641, 24.815], [5.3, 1.757, 17.796], [4.811, 0.253, 19.262], [1.469, 3.083, 24.765], [4.611, 9.586, 17.317], [1.544, 4.213, 20.971], [4.969, 3.085, 24.769], [0.494, 1.292, 16.595], [3.221, 3.041, 22.809], [8.472, 7.008, 20.445], [6.812, 3.046, 20.682], [8.471, 5.895, 24.821], [3.175, 9.484, 19.391], [5.022, 6.948, 21.036], [1.33, 6.926, 20.662], [5.149, 1.747, 20.61], [10.222, 8.298, 22.808], [6.723, 8.296, 22.804], [6.715, 8.224, 20.685], [10.223, 7.045, 24.393], [4.973, 5.894, 24.81], [3.3, 6.658, 19.121], [10.224, 3.048, 22.807], [1.806, 2.714, 16.063], [3.224, 7.04, 24.384], [3.223, 8.292, 22.8], [10.224, 1.791, 24.389], [6.725, 0.324, 22.997], [6.724, 1.789, 24.392], [3.202, 2.818, 20.703], [2.596, 8.171, 16.241], [8.474, 0.642, 24.815], [1.473, 9.706, 23.286], [3.223, 1.79, 24.393], [10.156, 8.101, 20.719], [4.949, 4.238, 21.198], [8.472, 8.337, 24.76], [3.183, 8.004, 20.718], [4.972, 8.335, 24.758], [8.475, 3.083, 24.762], [4.972, 4.452, 23.29], [6.724, 5.571, 22.999], [8.473, 4.458, 23.292], [1.351, 1.694, 20.909], [3.074, 1.512, 19.072], [0.608, 6.271, 15.46], [1.475, 8.335, 24.759], [4.974, 9.706, 23.286], [3.484, 4.107, 19.147], [6.508, 8.551, 17.265], [1.475, 5.894, 24.816], [0.088, 1.452, 18.642], [6.718, 3.045, 22.812], [8.483, 9.459, 21.122], [5.037, 5.001, 16.476], [3.094, 6.166, 15.696], [7.89, 0.98, 15.228], [0.789, 0.8, 14.474], [2.085, 4.951, 17.189], [7.248, 10.457, 16.92], [10.428, 4.522, 16.055], [3.891, 3.006, 17.108], [1.924, 10.39, 17.249], [0.074, 8.223, 16.618], [6.094, 0.116, 14.504], [10.248, 4.227, 18.977], [8.375, 5.843, 18.576], [8.34, 1.835, 20.067], [7.805, 5.301, 16.402], [6.655, 4.388, 19.198], [8.649, 0.064, 18.75], [3.721, 8.536, 10.876], [2.128, 2.414, 13.802], [6.628, 2.978, 13.278], [0.092, 6.603, 18.214], [8.422, 7.98, 17.423]]}, "structure_after_r2SCAN": {"cell_angstrom": [10.5, 10.5, 30.0], "elements": "O O Si O Si Si Si O O O O Si O O O O O O O Si O Si O Si O Si Si O O Si O Si O O O O O Si O O Si O Si Si O O Si O O O O Si Si O O O Si O Si O O O O O O O O Si O Si Si O Hf O O Hf O Hf O O Hf O Hf O O O O O Hf Hf O O Hf O O O O Hf O O Hf O O O O O O O Hf Hf O O O O Hf O Hf O Hf Hf O O Hf Hf Hf O O Hf O O Hf O Hf O O O O Hf O Hf O O O O O Gd Ce O O O Ce Ce O Ce O O Gd O O O Gd O Gd O O O", "tags": "0111000110110110100101010110110110111100010001011111101100011000100111012211111112222121122112112121121111221221212222211222112122222111221121211111111111111111111111", "positions_angstrom": [[1.367, 3.552, 9.21], [0.164, 4.68, 11.236], [7.097, 4.556, 9.687], [10.646, 9.567, 18.893], [2.68, 0.043, 7.415], [1.785, 3.06, 7.713], [7.221, 2.867, 6.098], [6.041, 7.473, 15.687], [8.906, 9.177, 11.084], [1.906, 1.447, 7.646], [6.323, 8.775, 11.463], [6.485, 5.888, 15.621], [5.672, 4.278, 8.802], [9.032, 10.633, 13.629], [4.534, 3.907, 12.225], [3.459, 10.0, 8.761], [2.925, 5.284, 13.66], [0.466, 3.497, 6.788], [2.461, 7.602, 8.74], [3.319, 9.873, 16.37], [6.526, 1.433, 5.697], [3.688, 5.326, 12.242], [8.234, 2.994, 7.451], [7.428, 9.761, 10.781], [9.153, 5.465, 6.721], [5.162, 2.817, 13.239], [8.524, 1.926, 10.837], [6.089, 9.77, 6.931], [7.356, 0.834, 11.245], [4.873, 8.224, 11.961], [8.081, 5.749, 9.039], [10.23, 10.049, 10.668], [4.499, 2.987, 14.701], [5.876, 3.805, 6.311], [0.383, 8.922, 14.396], [0.612, 10.219, 12.024], [6.774, 5.06, 11.239], [1.593, 4.041, 10.724], [10.291, 7.312, 8.034], [7.688, 7.738, 7.509], [4.943, 3.433, 7.622], [9.245, 2.595, 12.142], [8.811, 6.591, 7.842], [9.366, 3.856, 6.568], [3.839, 0.305, 6.267], [4.679, 6.635, 12.204], [5.399, 0.698, 6.663], [1.919, 2.789, 11.646], [8.713, 4.971, 13.024], [9.798, 10.542, 16.39], [3.599, 0.252, 14.998], [9.941, 4.025, 12.524], [7.138, 4.731, 12.8], [5.242, 8.067, 8.721], [7.87, 3.142, 9.99], [0.395, 3.874, 13.816], [3.756, 8.474, 9.292], [8.5, 3.417, 5.179], [6.584, 8.789, 8.098], [4.556, 1.331, 12.81], [2.734, 5.222, 10.926], [1.533, 9.385, 7.118], [3.312, 3.668, 7.412], [7.314, 9.8, 9.147], [4.47, 9.071, 13.277], [0.505, 9.265, 9.511], [5.182, 1.82, 7.854], [10.62, 10.276, 13.585], [6.404, 5.528, 14.006], [4.76, 10.555, 13.859], [1.046, 8.33, 8.297], [9.684, 1.009, 10.13], [8.649, 9.999, 23.038], [5.151, 0.934, 24.565], [9.537, 2.74, 16.051], [1.679, 0.461, 19.359], [1.593, 9.714, 20.988], [5.141, 5.841, 19.345], [8.716, 4.422, 20.944], [5.153, 9.783, 20.917], [10.32, 3.188, 20.26], [10.396, 5.867, 22.756], [1.644, 4.748, 23.042], [3.399, 0.611, 22.754], [3.397, 5.858, 22.747], [6.728, 9.862, 18.969], [10.399, 0.616, 22.746], [6.448, 7.323, 18.595], [1.707, 5.726, 18.999], [6.898, 7.334, 24.138], [1.646, 0.933, 24.566], [5.486, 1.964, 17.606], [4.976, 0.498, 19.091], [1.644, 3.375, 24.516], [4.753, 9.806, 17.133], [1.707, 4.496, 20.744], [5.143, 3.376, 24.52], [0.614, 1.511, 16.447], [3.396, 3.332, 22.56], [8.612, 7.311, 20.281], [6.976, 3.333, 20.468], [8.645, 6.187, 24.572], [3.338, 9.748, 19.192], [5.185, 7.231, 20.8], [1.528, 7.205, 20.503], [5.327, 2.04, 20.374], [10.397, 8.59, 22.559], [6.897, 8.588, 22.555], [6.875, 8.477, 20.473], [10.398, 7.337, 24.144], [5.148, 6.185, 24.561], [3.452, 6.921, 18.916], [10.399, 3.34, 22.558], [1.912, 2.97, 15.973], [3.398, 7.332, 24.135], [3.398, 8.584, 22.551], [10.399, 2.083, 24.14], [6.899, 0.615, 22.748], [6.898, 2.081, 24.144], [3.38, 3.095, 20.486], [2.684, 8.426, 16.11], [8.649, 0.933, 24.566], [1.648, 9.998, 23.037], [3.398, 2.081, 24.144], [10.342, 8.361, 20.482], [5.113, 4.53, 20.969], [8.647, 8.628, 24.512], [3.354, 8.271, 20.504], [5.147, 8.626, 24.509], [8.65, 3.375, 24.514], [5.147, 4.744, 23.041], [6.898, 5.863, 22.75], [8.648, 4.75, 23.044], [1.538, 1.987, 20.7], [3.261, 1.769, 18.884], [0.676, 6.509, 15.349], [1.65, 8.627, 24.51], [5.149, 9.998, 23.038], [3.647, 4.37, 18.934], [6.643, 8.788, 17.076], [1.65, 6.186, 24.568], [0.245, 1.714, 18.486], [6.893, 3.336, 22.563], [8.666, 9.75, 20.864], [5.153, 5.219, 16.386], [3.231, 6.418, 15.519], [8.013, 1.208, 15.065], [0.902, 0.997, 14.371], [2.193, 5.256, 17.023], [7.387, 10.67, 16.743], [10.595, 4.712, 15.938], [4.046, 3.205, 16.962], [2.09, 10.693, 17.098], [0.177, 8.451, 16.484], [6.241, 0.19, 14.393], [10.453, 4.454, 18.712], [8.534, 6.051, 18.459], [8.503, 2.143, 19.872], [7.923, 5.518, 16.272], [6.771, 4.633, 18.975], [8.79, 0.325, 18.6], [3.742, 8.56, 10.875], [2.296, 2.606, 13.712], [6.767, 3.116, 13.186], [0.226, 6.919, 18.194], [8.555, 8.218, 17.223]]}, "run_times": ["melt and quench of 2 cells with the learned potential PET-MAD, 64 runs (166 atoms): 2,301 to 6,951 s each on 4 vCPUs (AMD EPYC, Intel Xeon).", "r²SCAN relaxation in VASP, 128 runs (166 atoms): 1,410 to 22,341 s each on 16 vCPUs (AMD EPYC, Intel Xeon).", "HSE06 single point in VASP, 4 runs (166 atoms): 1,555 to 2,785 s each on 16 vCPUs (AMD EPYC, Intel Xeon)."]}